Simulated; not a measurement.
{"formula": "Zr2Se3S", "space_group": "Pmn2_1", "property": "lattice thermal conductivity", "of": {"temperature_K": 600}, "method": {"name": "the phonons' Boltzmann equation with three-phonon, four-phonon and isotope scattering, and wave-like tunnelling between branches, on forces from r²SCAN+rVV10", "program": "The DFT code, phono3py 4.13 and FourPhonon 1.3, with our own scripts for the force constants", "known_error": "In our test of r²SCAN+rVV10 near 300 K on 14 crystals of layers or chains, and none of molecules, it was typically a factor of 1.4 from the measured value, and mostly too high."}, "notes": ["Se and S are ordered here on sites with like surroundings, over which a real sample may mix them at random. The conductivity is the ordered model's. Scattering by disorder is left out, so the disordered alloy's may be several times lower, above all where it mixes unlike masses.", "The conductivity is a mean over directions, for the perfect lattice as it is at 0 K, whether or not that survives to this temperature.", "The force constants were fitted to the forces in 118 randomly displaced supercells, with Born charges found by perturbation theory with r²SCAN.", "Across weak bonds the value is the least sure: in three layered crystals, other random supercells moved it by 11 to 24%, and the ratio of the best direction to the worst by up to 37%.", "The strongest bonds set the cubic forces' share, which says little of a loosely held atom.", "The carriers' medians are weighted by the heat that each mode carries, and that of the free path needn't be the product of the other two. These medians follow whichever modes still carry the heat, so more scattering can raise them.", "The carriers' speed along a direction is only its part that way, and the figures that name no direction are of the mean.", "Branches are counted from the lowest at each wavevector.", "The phonons' mesh has 765 wavevectors, and a listed mode's share of the heat is that of all its equivalent wavevectors together. The modes nearest Γ also stand for the longer waves that the mesh misses, so their shares, and those of the lowest frequencies, depend on the mesh.", "Tunnelling between branches is in the conductivity, and is left out of the shares of the heat and of the medians.", "An element's sites are numbered in the order in which the structure lists them.", "Wavevectors q are in the reciprocal axes of the conventional cell."], "caution": "Some of these results are doubtful; see the notes after them.", "structure": {"cell": {"a": 3.762, "b": 6.513, "c": 12.418}, "sites": [["Zr", "2a", 0, 0.0804, 0], ["Zr", "2a", 0, 0.4146, 0.4987], ["Se", "2a", 0, 0.4163, 0.1253], ["Se", "2a", 0, 0.7491, 0.8703], ["Se", "2a", 0, 0.75, 0.3713], ["S", "2a", 0, 0.0837, 0.6108]], "relaxed_in": "r²SCAN+rVV10", "starting_structure": "a calculated one from the Open Quantum Materials Database"}, "values": {"conductivity_W_per_m_K": 3.1, "conductivity_by_axis_W_per_m_K": {"a": 4.4, "b": 4.0, "c": 0.81}, "isotopically_pure_conductivity_W_per_m_K": 3.1, "conductivity_in_100_nm_grains_W_per_m_K": 2.2, "conductivity_by_axis_within_one_100_nm_grain_W_per_m_K": {"a": 3.2, "b": 2.9, "c": 0.55}, "frequency_below_which_heat_is_carried_in_100_nm_grains_cm-1": {"50%": 52, "90%": 122}, "percent_of_heat_by_the_lowest_three_branches_in_100_nm_grains": 34, "lattice_thermal_diffusivity_mm2_per_s": 1.9, "isochoric_heat_capacity_MJ_per_m3_K": 1.61, "heat_carriers": {"median_free_path_nm": 22, "median_speed_km_per_s": 2.6, "median_lifetime_ps": 11, "percent_of_heat_capacity_that_carries_half_the_heat": 1.6}, "heat_carriers_along_the_best_direction": {"median_speed_km_per_s": 2.5, "median_lifetime_ps": 6.5, "percent_of_heat_capacity_that_carries_half_the_heat": 1.0}, "heat_carriers_along_the_worst_direction": {"median_speed_km_per_s": 1.4, "median_lifetime_ps": 26, "percent_of_heat_capacity_that_carries_half_the_heat": 0.16}, "frequency_below_which_heat_is_carried_cm-1": {"50%": 39, "90%": 114}, "percent_of_heat_by_frequency_cm-1": {"0 to 20": 13, "20 to 40": 38, "40 to 60": 15, "60 to 80": 9, "80 to 100": 8, "100 to 120": 9, "120 to 140": 4, "over 140": 4}, "percent_of_heat_by_branch": {"1": 15, "2": 15, "3": 8, "4": 18, "5": 11, "6": 5, "7 to 36": 28}, "modes_that_carry_the_most_heat": [{"branch": 4, "at": "q = (1/17, 0, 1/5)", "equivalent_wavevectors": 4, "frequency_cm-1": 28, "speed_km_per_s": 4.6, "lifetime_ps": 36, "percent_of_heat": 3.0}, {"branch": 4, "at": "q = (0, 1/9, 1/5)", "equivalent_wavevectors": 4, "frequency_cm-1": 29, "speed_km_per_s": 4.6, "lifetime_ps": 32, "percent_of_heat": 2.9}, {"branch": 4, "at": "q = (0, 1/9, 0)", "equivalent_wavevectors": 2, "frequency_cm-1": 28, "speed_km_per_s": 4.8, "lifetime_ps": 36, "percent_of_heat": 2.2}, {"branch": 4, "at": "q = (1/17, 1/9, 1/5)", "equivalent_wavevectors": 8, "frequency_cm-1": 39, "speed_km_per_s": 4.6, "lifetime_ps": 14, "percent_of_heat": 2.1}, {"branch": 4, "at": "q = (1/17, 0, 0)", "equivalent_wavevectors": 2, "frequency_cm-1": 27, "speed_km_per_s": 4.6, "lifetime_ps": 41, "percent_of_heat": 2.0}, {"branch": 2, "at": "q = (1/17, 0, 1/5)", "equivalent_wavevectors": 4, "frequency_cm-1": 17, "speed_km_per_s": 2.8, "lifetime_ps": 55, "percent_of_heat": 1.8}, {"branch": 2, "at": "q = (0, 1/9, 1/5)", "equivalent_wavevectors": 4, "frequency_cm-1": 18, "speed_km_per_s": 2.8, "lifetime_ps": 49, "percent_of_heat": 1.7}, {"branch": 2, "at": "q = (1/17, 1/9, 1/5)", "equivalent_wavevectors": 8, "frequency_cm-1": 24, "speed_km_per_s": 2.8, "lifetime_ps": 28, "percent_of_heat": 1.6}], "heat_capacity_weighted_anharmonic_linewidth_percent_of_frequency": 5.1, "cubic_forces_at_classical_thermal_displacements_percent_of_harmonic": 25, "four_phonon_percent_of_heat_carrying_phonons_scattering": 14, "tunnelling_percent_of_conductivity": 6}, "ground_state": {"method": "r²SCAN+rVV10", "program": "dft", "energy_above_hull_meV_per_atom": 7, "magnetic_order": "none"}, "notes_on_the_results": {"notes": ["The conductivity would be 20% higher without four-phonon scattering, and 4% lower in the relaxation-time approximation.", "Our own correction for the longest sound waves, which phono3py's mesh samples poorly, gives 9% of the conductivity.", "The grains' walls are taken to scatter every phonon. The conductivity in grains includes 0.19 W/(m K) of tunnelling, which was calculated again with the walls' scattering added to the modes' widths. The values by axis within one grain include tunnelling.", "Tunnelling isn't calculated again for the mean values without four-phonon scattering and with one isotope of each element, but is held at 0.19 W/(m K).", "By the fitted force constants, the lowest optical mode at Γ is 20 cm⁻¹, moving the atoms mostly along b, with 51% of its kinetic energy on Se (17% on Se2 and 17% on Se1) and 42% on Zr (21% on Zr2 and 21% on Zr1); and the lowest mode of the waves that double the cell, at q = (0, 0, 1/2), is 14 cm⁻¹, moving the atoms mostly along b, with 51% of its kinetic energy on Se (17% on Se2 and 17% on Se1) and 42% on Zr (21% on Zr2 and 21% on Zr1). Under 40 cm⁻¹ the fit can be off by tens of cm⁻¹, and can hide a weak instability. A mode can be low because its atoms are heavy, so these shares needn't show which atom is held most loosely.", "At 600 K its phonons are strongly damped. Heat then also shifts their frequencies, which is left out, and can change the value by a third or more.", "A separate calculation of its harmonic spectrum, by frozen waves, found no imaginary mode at its own wavevectors.", "The remaining notes are on the crystal's structure and ground state.", "At its size, the gap in r²SCAN+rVV10 is typically 20 to 40% too narrow, by our tests, and can be under half the real one."]}, "run_times": {"this_property": ["Drawing of randomly displaced supercells: 1 s on 4 vCPUs (Intel Xeon).", "r²SCAN+rVV10 single point, 122 runs: from 8 s (36 atoms, 12 k-points) to 77 s (60 atoms, 10 k-points) on 16 vCPUs, summing to 44 min.", "r²SCAN DFPT permittivity and Born charges with their ground state (12 atoms, 80 k-points, 336-point k-mesh for the density and further k-points of its own for the field's response): 3.0 min on 16 vCPUs (AMD EPYC).", "phono3py and FourPhonon, phonon Boltzmann transport with three-phonon scattering and randomly sampled four-phonon processes, after a fit of force constants to given forces (12 atoms, 765 three-phonon q-points): 3.7 min on 16 vCPUs (AMD EPYC).", "Together these used 14 vCPU-hours."]}}